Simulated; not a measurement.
{"material": "amorphous Ge₂₃Sb₂₀S₃₈Te₁₉", "nominal_atomic_percent": {"Ge": 23.0, "S": 38.0, "Sb": 20.0, "Te": 19.0}, "how_its_cells_were_made": "A learned potential (a NEP) cooled 6 melts of about 100 atoms (starting temperature 1200 K) at 0.7 K/ps, under 0.3 GPa, and another, PET-MAD, annealed them. VASP, in r²SCAN+rVV10 without spin, then relaxed each glass's atoms and volume at 0 K. The melts were cooled under a load, which was chosen to bring six trial glasses near their measured densities. So fast a quench leaves more disorder than a real glass has, and the composition may really crystallise or unmix.", "cell": "Number 5 of 6. One cell's values scatter about the glass's.", "atoms_in_the_cell": {"Ge": 23, "S": 38, "Sb": 20, "Te": 19}, "structure": {"method": "A learned potential's quench, last relaxed in r²SCAN+rVV10 by our DFT code.", "cubic_cell_side_angstrom": 14.233, "positions_angstrom": {"Ge": [[5.92, 0.16, 8.8], [4.34, 7.41, 2.87], [2.56, 6.69, 1.13], [8.53, 2.21, 1.19], [8.22, 12.34, 14.01], [10.75, 3.85, 3.57], [11.9, 10.47, 1.78], [1.02, 9.63, 9.62], [7.49, 7.13, 1.59], [6.15, 8.79, 10.53], [4.91, 10.24, 0.07], [13.31, 7.05, 14.08], [12.12, 13.76, 7.03], [11.41, 2.01, 9.39], [7.54, 13.88, 3.58], [0.6, 3.88, 9.72], [11.37, 9.05, 12.93], [12.13, 11.43, 9.5], [5.23, 6.51, 12.92], [8.8, 13.55, 11.78], [9.32, 13.1, 1.93], [8.25, 9.76, 11.53], [2.28, 12.56, 1.52]], "S": [[10.07, 8.45, 11.23], [2.88, 10.46, 1.31], [13.13, 9.25, 8.83], [7.33, 6.87, 13.51], [1.88, 4.14, 3.37], [0.02, 12.34, 1.68], [10.19, 0.76, 1.02], [5.52, 6.62, 10.69], [11.37, 11.11, 13.72], [8.36, 0.15, 5.65], [11.07, 1.8, 4.39], [0.5, 7.72, 1.4], [10.56, 7.75, 3.85], [2.19, 4.56, 8.33], [1.51, 2.79, 11.45], [4.59, 4.43, 13.44], [5.16, 12.39, 6.29], [10.64, 0.01, 8.83], [11.16, 7.51, 0.35], [8.84, 11.59, 10.45], [3.53, 7.85, 13.56], [1.69, 7.61, 10.29], [5.86, 8.81, 1.93], [9.39, 4.65, 5.2], [7.03, 1.74, 2.79], [13.28, 4.87, 13.71], [4.67, 2.44, 5.91], [13.9, 12.64, 8.29], [4.41, 9.99, 11.24], [6.6, 2.32, 9.26], [11.19, 12.39, 2.91], [12.64, 5.0, 3.42], [7.95, 10.1, 13.71], [13.29, 5.44, 10.0], [2.39, 10.02, 7.87], [13.35, 8.29, 12.21], [9.62, 4.17, 1.65], [6.1, 9.38, 8.36]], "Sb": [[4.11, 4.81, 5.53], [9.41, 9.19, 2.22], [1.43, 8.7, 4.26], [2.1, 4.63, 13.64], [11.67, 4.87, 11.79], [2.18, 2.47, 1.47], [11.06, 5.24, 6.96], [13.35, 1.0, 3.94], [4.04, 2.7, 10.35], [13.67, 13.7, 13.99], [0.37, 14.08, 10.19], [7.44, 12.68, 7.19], [8.42, 7.48, 5.1], [5.5, 12.05, 3.79], [5.19, 1.44, 12.79], [12.54, 9.3, 6.27], [14.21, 3.68, 4.83], [6.9, 3.0, 6.83], [2.72, 7.07, 8.15], [4.38, 11.1, 9.02]], "Te": [[2.24, 14.06, 13.54], [3.12, 0.34, 8.96], [4.09, 8.68, 5.16], [9.66, 3.95, 9.02], [8.15, 10.37, 4.55], [6.17, 5.7, 7.29], [5.81, 12.86, 0.73], [0.48, 6.95, 6.3], [7.76, 2.63, 12.95], [9.72, 7.63, 7.65], [13.56, 1.99, 1.28], [10.74, 11.41, 7.08], [5.69, 5.19, 3.15], [11.81, 2.06, 11.94], [1.18, 11.46, 11.43], [6.11, 13.45, 11.31], [13.76, 2.05, 8.16], [3.1, 13.82, 3.58], [0.15, 11.05, 5.1]]}}, "density": {"method": "The volume that VASP's r²SCAN+rVV10 gave after the learned potential's quench.", "known_error": "It was about 4% under the measured density in 32 chalcogenide glasses and films.", "g_per_cm3": 4.46}, "thermal_conductivity": {"method": "Calculated by the harmonic theory of Allen and Feldman, in r²SCAN+rVV10 without spin, by our plane-wave PAW DFT code. That relaxed the cell's atoms again at its volume, to 0.003 eV/Å, and found its force constants by perturbation theory, at 300 eV and Γ. They were interpolated to 4×4×4 wavevectors, with the long-ranged forces of the Born charges. A mode's diffusivity sums its couplings to the others by the heat flux, and we gave that sum's delta function a Gaussian's standard deviation of 0.45 meV, which is four spacings of the lower half of the modes. The modes have Bose–Einstein statistics, and the structure is frozen at every temperature. Anharmonicity, the long free paths of sound waves, any electrons' heat and a film's interfaces are left out.", "known_error": "It usually reads low, and it failed its check on changes. For about 35 chalcogenide glasses and films at room temperature, it gave a median of about 0.75 of the measured value, and 0.6 to 1.15 for eight in ten. Most bulk selenides read about 0.7, as did Ge₂Sb₂Te₅, the best-measured film, while one laboratory's films and two Te-rich glasses mostly read high. It followed the changes among bulk Ge–Ga–Se glasses, but among like tellurides it did worse than assuming none. Other temperatures are unchecked, and many such glasses soften or crystallise below 600 K.", "at_300_k_w_per_m_k": 0.157, "along_x_y_and_z_at_300_k_w_per_m_k": [0.174, 0.156, 0.142], "by_temperature_w_per_m_k": {"100 K": 0.139, "150 K": 0.149, "200 K": 0.154, "250 K": 0.156, "300 K": 0.157, "400 K": 0.159, "500 K": 0.16, "600 K": 0.16}}, "dielectric_response": {"method": "Perturbation theory in r²SCAN+rVV10 by our DFT code, on one shifted k-point, with the ions' part from the harmonic modes at Γ. One soft mode can dominate that part in a cell.", "known_error": "These weren't checked against measurements, and defect levels in a quenched cell's gap can inflate them. In 99 chalcogenide cells the electronic constant was a median 6% above that of a method in VASP, and the static one 9%. In this cell, the program warned that the k-points may be too few for this response.", "electronic_dielectric_constant": 12.3, "static_dielectric_constant": 22.5, "mean_born_charges_e": {"Ge": 2.28, "S": -2.0, "Sb": 2.41, "Te": -1.29}}, "run_times": ["r²SCAN+rVV10 relaxation, perturbation theory with a field and Allen–Feldman sums in our DFT code (100 atoms): 780 s on 16 vCPUs (AMD EPYC)."]}